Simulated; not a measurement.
{"material": "amorphous SiO₂/largely crystalline HfO₂ with an oxide layer of 75% Sr and 25% Ge", "family": "dipole layers between amorphous silica and largely crystalline hafnia", "design": {"dopant": "Ge", "codopant": "Sr", "share": 75}, "added_cations_1e14_per_cm2": {"Ge": 1.81, "Sr": 5.44}, "method": "Learned potentials made this structure. NEP89 quenched the two films, and PET-MAD relaxed them, and then, with every mass set to 25 u, melted the middle of the stack at 5000 K, held it at 3200 K for 4.5 ps, cooled it to 1400 K in 9 ps and then to 100 K, and relaxed it. r²SCAN at 500 eV (PAW, Γ point, dipole correction) then relaxed it for up to 12 steps, towards 0.12 eV/Å. Atoms tagged 0 stayed where the potentials put them, and those tagged 2 moved as one body. The undoped stacks' and crystalline oxides' values were calculated beforehand in the DFT code, with the same PAW files. A threshold shift is the vacuum step of a blank, which is the same stack with a layer of HfO₂, less this stack's.", "check_against_measurements": "This method missed its check: for six elements, differences between mean shifts were 0.32 V off, where 0.25 was allowed and predicting no change gives 0.44. That supports a large change's direction, and not its size. The other quantities are unchecked. No measured shift was compared for Ge. Measured with Sr alone, in other stacks: the most negative of five caps of unknown dose (Kirsch et al., Applied Physics Letters, 2008), whose shifts were 0.25 to 0.6 V in size (Sivasubramani et al., VLSI Symposium 2007).", "limits": "There is no silicon channel, gate metal or fixed charge, and the layer was put at the interface by hand. The potentials have no explicit long-range electrostatics. PET-MAD's energies favour large dipoles more than r²SCAN's do, so it probably exaggerates differences between layers. The slab's free faces can set its gap. The melt's height is fixed by an assumed volume for each oxide, which the added thickness mostly repeats.", "note": "This is one small glass. Its step scatters from glass to glass by 0.6 to 1.2 V, depending on the layer, so only the mean of many is a prediction. A state's shares are as the DFT code divides it among the atoms, and another division would give other shares.", "zero_of_the_shifts": "The blank only adds HfO₂ to HfO₂, which should shift nothing, yet its vacuum step lies 0.26 ± 0.05 V from that of the stack with no layer, for an unknown cause. So the zero of these shifts is unsure by about that much, and those from the blank were mostly more negative than the measured ones.", "threshold_shift_of_all_cells_V": {"mean": -0.923, "standard_error": 0.083, "cells": 128, "mean_from_the_stack_with_no_layer": -0.659}, "r2SCAN": {"vacuum_step_hafnia_less_silica_eV": -1.881, "slab_gap_eV": 3.381, "highest_filled_state_shares": {"O": 0.93, "Si": 0.01, "Hf": 0.03, "Sr": 0.03, "Ge": 0.0}, "lowest_empty_state_shares": {"O": 0.42, "Si": 0.0, "Hf": 0.58, "Sr": 0.0, "Ge": 0.0}, "threshold_shift_V": 0.056, "largest_force_left_eV_per_angstrom": 1.076, "dopants": {"Ge": {"effective_coordination_number": 3.98, "oxygen_bond_angstrom": 1.759, "share_of_its_oxygens_on_Si": 0.0, "share_of_its_oxygens_on_Hf": 1.0}, "Sr": {"effective_coordination_number": 5.5, "oxygen_bond_angstrom": 2.517, "share_of_its_oxygens_on_Si": 0.58, "share_of_its_oxygens_on_Hf": 0.62}}, "Si_O_Si_bridges": 43, "oxygens_on_one_Si": 10, "O_O_bonds": 0}, "structure_from_the_learned_potentials": {"cell_angstrom": [10.5, 10.5, 29.0], "elements": "O Si O O O O O O Si Si O O O Si O O O Si O O Si O O O Si Si O Si Si Si Si O O O O O O Si Si O Si O Si O O O O O Si Si O O O Si O O O Si O O Si O Si O O Si Si O O O O O Hf O O O Hf O O O O O O O O O Hf O Hf O O O O O O O Hf O O O O O Hf O Hf O O O Hf O Hf Hf Hf O O O Hf O Hf Hf O O O Hf Hf O Hf O Hf O O Hf O O O Hf O Hf Hf Hf O Hf O O Sr O Sr Sr Sr Sr O Ge O O O O O Ge O Sr O O", "tags": "110000110001111101010001101100011000100010010101110001001001010101101000212111222211222212122122111221111212222212121111211221222122111112122111111111111111111111", "positions_angstrom": [[10.476, 4.136, 11.975], [0.831, 1.092, 9.312], [7.84, 9.416, 5.659], [8.157, 5.403, 7.448], [1.144, 0.239, 5.906], [3.814, 4.537, 5.646], [6.423, 9.141, 10.556], [6.633, 0.978, 9.753], [5.002, 1.686, 6.181], [2.759, 5.348, 6.609], [5.724, 2.92, 5.435], [3.635, 1.512, 11.575], [4.263, 10.318, 9.604], [3.254, 0.083, 10.849], [7.817, 4.923, 12.102], [8.917, 8.948, 12.667], [7.448, 3.324, 8.956], [9.282, 5.088, 11.482], [1.737, 1.59, 8.028], [3.388, 9.388, 11.959], [8.158, 5.497, 5.82], [0.932, 2.723, 5.708], [3.029, 6.828, 6.027], [9.159, 5.067, 9.828], [10.008, 8.22, 11.753], [9.995, 9.21, 8.711], [9.763, 8.585, 10.17], [10.181, 2.502, 11.789], [6.322, 9.556, 6.225], [4.019, 7.942, 6.643], [8.679, 4.283, 8.498], [5.173, 5.773, 10.045], [9.711, 6.619, 11.808], [1.177, 5.092, 6.508], [6.14, 9.698, 7.843], [0.122, 8.522, 5.663], [0.068, 2.514, 15.844], [4.744, 5.787, 8.505], [5.435, 4.437, 5.89], [9.903, 0.354, 8.761], [4.312, 5.795, 11.496], [5.652, 0.36, 5.564], [0.051, 3.935, 6.285], [3.04, 6.794, 11.309], [9.838, 3.474, 7.68], [5.06, 3.056, 10.014], [8.956, 8.503, 7.699], [1.767, 0.072, 10.196], [2.591, 7.998, 12.369], [6.168, 2.372, 9.078], [4.578, 7.365, 8.079], [5.369, 8.294, 5.811], [9.338, 4.465, 5.332], [9.584, 2.314, 14.564], [8.583, 6.984, 5.42], [2.973, 9.179, 6.552], [8.698, 2.082, 11.538], [1.333, 9.26, 6.509], [5.412, 1.902, 7.726], [0.552, 2.231, 10.416], [9.041, 8.372, 6.077], [8.58, 1.046, 14.838], [1.845, 1.586, 6.408], [0.141, 1.985, 13.296], [5.596, 4.886, 7.452], [4.597, 2.853, 11.568], [5.861, 10.059, 9.406], [3.397, 1.702, 5.998], [1.033, 8.422, 12.182], [3.217, 5.222, 8.191], [0.969, 8.95, 8.066], [6.674, 5.241, 5.191], [6.488, 7.729, 23.383], [1.077, 7.569, 17.849], [10.444, 5.99, 23.756], [9.201, 2.533, 20.23], [6.838, 1.111, 16.184], [1.324, 5.956, 19.915], [2.386, 9.486, 23.803], [5.191, 9.478, 23.752], [2.705, 4.231, 21.979], [10.485, 4.242, 21.793], [3.951, 9.609, 20.197], [2.958, 0.643, 18.426], [2.387, 5.98, 23.797], [7.96, 0.732, 21.992], [6.486, 0.729, 23.379], [7.632, 9.482, 23.809], [10.402, 4.291, 19.488], [10.491, 0.733, 21.796], [3.774, 7.99, 17.955], [10.437, 2.493, 23.747], [2.71, 0.731, 21.988], [6.759, 7.256, 19.075], [5.241, 7.723, 21.794], [7.963, 7.736, 21.998], [2.409, 5.783, 18.059], [3.325, 5.638, 16.31], [5.836, 4.588, 17.887], [5.234, 4.228, 21.786], [2.38, 2.485, 23.798], [6.309, 9.712, 19.15], [5.016, 0.825, 19.307], [9.025, 9.069, 20.093], [1.554, 1.994, 16.958], [10.493, 7.747, 21.803], [8.061, 1.157, 17.812], [7.957, 4.237, 21.986], [3.825, 5.98, 22.27], [7.628, 2.482, 23.798], [9.075, 5.986, 22.282], [1.237, 4.234, 23.376], [6.808, 4.354, 13.886], [5.24, 0.725, 21.791], [7.124, 5.978, 14.989], [5.19, 5.974, 23.748], [4.953, 7.888, 19.601], [6.374, 2.477, 19.683], [2.169, 9.265, 17.813], [0.097, 7.569, 19.684], [5.186, 2.481, 23.745], [1.184, 9.559, 19.575], [5.239, 1.442, 17.448], [1.243, 7.736, 23.386], [1.237, 0.735, 23.381], [4.179, 6.01, 20.003], [3.826, 9.482, 22.275], [7.633, 5.979, 23.807], [9.07, 2.486, 22.273], [6.313, 2.908, 15.476], [10.442, 9.494, 23.767], [3.821, 2.482, 22.268], [3.768, 2.269, 20.218], [0.974, 2.346, 19.023], [3.376, 3.971, 18.327], [4.602, 3.813, 16.338], [8.682, 3.614, 14.325], [6.483, 4.23, 23.374], [1.806, 0.918, 20.053], [9.079, 9.486, 22.287], [2.711, 7.734, 21.991], [4.918, 4.104, 19.546], [8.741, 3.921, 18.268], [9.292, 6.041, 20.002], [7.875, 5.843, 17.249], [5.813, 2.742, 12.591], [7.17, 7.078, 11.064], [2.345, 4.782, 14.125], [4.978, 7.168, 14.924], [8.931, 9.154, 15.17], [1.332, 0.011, 16.536], [7.78, 8.734, 18.899], [2.848, 7.38, 13.814], [5.406, 6.31, 12.533], [2.942, 2.772, 15.834], [0.802, 4.691, 17.723], [4.781, 4.639, 14.544], [8.011, 2.477, 18.94], [3.731, 4.272, 11.822], [7.271, 0.492, 12.278], [8.725, 8.29, 17.52], [6.583, 9.854, 15.39]]}, "structure_after_r2SCAN": {"cell_angstrom": [10.5, 10.5, 29.0], "elements": "O Si O O O O O O Si Si O O O Si O O O Si O O Si O O O Si Si O Si Si Si Si O O O O O O Si Si O Si O Si O O O O O Si Si O O O Si O O O Si O O Si O Si O O Si Si O O O O O Hf O O O Hf O O O O O O O O O Hf O Hf O O O O O O O Hf O O O O O Hf O Hf O O O Hf O Hf Hf Hf O O O Hf O Hf Hf O O O Hf Hf O Hf O Hf O O Hf O O O Hf O Hf Hf Hf O Hf O O Sr O Sr Sr Sr Sr O Ge O O O O O Ge O Sr O O", "tags": "110000110001111101010001101100011000100010010101110001001001010101101000212111222211222212122122111221111212222212121111211221222122111112122111111111111111111111", "positions_angstrom": [[10.479, 4.208, 11.922], [0.826, 1.085, 9.281], [7.84, 9.416, 5.659], [8.157, 5.403, 7.448], [1.144, 0.239, 5.906], [3.814, 4.537, 5.646], [6.606, 9.018, 10.541], [6.607, 0.941, 9.736], [5.002, 1.686, 6.181], [2.759, 5.348, 6.609], [5.724, 2.92, 5.435], [3.554, 1.534, 11.51], [4.322, 10.157, 9.752], [3.231, 0.032, 10.887], [7.824, 4.946, 11.888], [9.002, 9.048, 12.547], [7.448, 3.324, 8.956], [9.306, 5.183, 11.345], [1.737, 1.59, 8.028], [3.273, 9.414, 12.083], [8.158, 5.497, 5.82], [0.932, 2.723, 5.708], [3.029, 6.828, 6.027], [9.325, 5.073, 9.734], [10.106, 8.244, 11.748], [9.995, 9.21, 8.711], [10.061, 8.598, 10.18], [10.155, 2.598, 11.683], [6.322, 9.556, 6.225], [4.019, 7.942, 6.643], [8.679, 4.283, 8.498], [4.929, 5.836, 10.096], [9.711, 6.673, 11.817], [1.177, 5.092, 6.508], [6.14, 9.698, 7.843], [0.122, 8.522, 5.663], [0.282, 1.734, 15.55], [4.744, 5.787, 8.505], [5.435, 4.437, 5.89], [9.903, 0.354, 8.761], [4.126, 5.808, 11.53], [5.652, 0.36, 5.564], [0.051, 3.935, 6.285], [2.785, 6.753, 11.84], [9.838, 3.474, 7.68], [4.95, 3.08, 9.804], [8.956, 8.503, 7.699], [1.755, 0.098, 10.207], [2.571, 8.107, 12.81], [6.174, 2.351, 9.05], [4.578, 7.365, 8.079], [5.369, 8.294, 5.811], [9.338, 4.465, 5.332], [9.744, 1.944, 14.367], [8.583, 6.984, 5.42], [2.973, 9.179, 6.552], [8.604, 2.315, 11.736], [1.333, 9.26, 6.509], [5.412, 1.902, 7.726], [0.425, 2.267, 10.301], [9.041, 8.372, 6.077], [8.766, 0.663, 14.347], [1.845, 1.586, 6.408], [0.315, 1.955, 13.059], [5.596, 4.886, 7.452], [4.549, 2.84, 11.339], [5.924, 9.934, 9.441], [3.397, 1.702, 5.998], [0.959, 8.406, 12.652], [3.217, 5.222, 8.191], [0.969, 8.95, 8.066], [6.674, 5.241, 5.191], [6.77, 6.718, 22.621], [1.433, 6.507, 17.004], [10.726, 4.979, 22.994], [9.474, 1.484, 19.496], [7.011, 0.249, 15.499], [1.514, 5.02, 19.188], [2.668, 8.475, 23.042], [5.473, 8.467, 22.991], [2.987, 3.22, 21.218], [10.767, 3.231, 21.031], [4.19, 8.638, 19.456], [3.228, -0.419, 17.585], [2.669, 4.97, 23.036], [8.243, -0.279, 21.23], [6.769, -0.282, 22.618], [7.915, 8.472, 23.047], [10.618, 3.279, 18.832], [10.774, -0.278, 21.034], [4.136, 7.172, 17.191], [10.719, 1.482, 22.985], [2.993, -0.28, 21.226], [7.018, 6.317, 18.275], [5.524, 6.712, 21.033], [8.245, 6.725, 21.237], [2.669, 4.752, 17.483], [3.329, 4.692, 15.657], [6.105, 3.664, 17.168], [5.516, 3.217, 21.025], [2.663, 1.474, 23.036], [6.586, 8.742, 18.419], [5.25, -0.163, 18.561], [9.299, 8.152, 19.41], [1.88, 1.211, 16.484], [10.775, 6.736, 21.042], [8.312, 0.089, 17.092], [8.239, 3.226, 21.224], [4.107, 4.969, 21.508], [7.91, 1.472, 23.036], [9.357, 4.975, 21.521], [1.519, 3.224, 22.614], [7.083, 3.818, 13.458], [5.522, -0.286, 21.03], [7.262, 5.513, 14.495], [5.472, 4.963, 22.986], [5.212, 6.935, 18.833], [6.668, 1.482, 18.948], [2.413, 8.278, 16.66], [0.329, 6.655, 18.812], [5.468, 1.47, 22.983], [1.438, 8.461, 18.618], [5.459, 0.611, 16.758], [1.525, 6.725, 22.624], [1.52, -0.276, 22.619], [4.401, 5.026, 19.175], [4.108, 8.471, 21.513], [7.915, 4.968, 23.045], [9.353, 1.475, 21.511], [6.45, 1.966, 14.687], [10.725, 8.483, 23.005], [4.103, 1.471, 21.507], [4.098, 1.265, 19.458], [1.305, 1.286, 18.531], [3.667, 2.891, 17.584], [4.846, 2.858, 15.666], [8.906, 3.322, 14.448], [6.765, 3.219, 22.613], [2.084, -0.304, 19.295], [9.361, 8.475, 21.525], [2.994, 6.723, 21.229], [5.221, 3.082, 18.802], [8.975, 2.896, 17.579], [9.523, 5.043, 19.248], [8.289, 4.897, 16.507], [5.9, 2.629, 12.138], [7.149, 7.394, 12.312], [2.214, 3.684, 13.739], [5.042, 6.393, 14.921], [9.786, 9.012, 14.88], [1.239, -0.743, 15.954], [8.07, 7.768, 18.236], [2.895, 7.928, 14.399], [5.131, 6.352, 12.603], [3.169, 1.844, 15.13], [1.175, 3.479, 17.141], [5.125, 4.048, 14.15], [8.293, 1.422, 18.216], [3.657, 4.206, 11.73], [7.329, 0.394, 12.114], [9.237, 7.274, 17.027], [6.873, 9.124, 14.499]]}, "run_times": ["melt and quench of 2 cells with the learned potential PET-MAD, 64 runs (162 atoms): 2,434 to 6,188 s each on 4 vCPUs (AMD EPYC, Intel Xeon).", "r²SCAN relaxation, 128 runs (162 atoms): 106 to 1,242 s each on 16 vCPUs (AMD EPYC, Intel Xeon).", "HSE06 single point, 4 runs (162 atoms): 413 to 866 s each on 16 vCPUs (AMD EPYC, Intel Xeon)."]}